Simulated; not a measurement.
{"formula": "Y2Rh3IrSi4", "space_group": "P-4m2", "property": "electric field gradients and quadrupole couplings", "method": {"name": "r²SCAN", "program": "dft", "known_error": "These runs use's own PAW data, which differ from the ground state's."}, "notes": ["The gradients are for atoms at rest. Vzz is the tensor's principal value of largest size. A coupling is the size of eQVzz/h, for the isotope's tabulated quadrupole moment Q (Stone, IAEA, INDC(NDS)-0833, 2021). A site's number counts its element's sites in the structure's order.", "Spin–orbit coupling is left out, which can move the gradients at and beside Ir. In our tests it moved some heavy elements' by next to nothing, and Bi's in Bi₂Se₃ by over half."], "values": {"sites": {"Y": {"Vzz_1e21_V_per_m2": 2.55, "asymmetry": 0.23}, "Rh1": {"Vzz_1e21_V_per_m2": 2.76, "asymmetry": 0.0}, "Rh2": {"Vzz_1e21_V_per_m2": null}, "Ir": {"Vzz_1e21_V_per_m2": 9.12, "asymmetry": 0.0, "Vzz_axis": "along c", "isotope": "191Ir", "quadrupole_coupling_size_MHz": 180, "highest_NQR_line_MHz": 90.0}, "Si1": {"Vzz_1e21_V_per_m2": -2.39, "asymmetry": 0.0}, "Si2": {"Vzz_1e21_V_per_m2": -2.28, "asymmetry": 0.0}, "Si3": {"Vzz_1e21_V_per_m2": -1.84, "asymmetry": 0.46}}}, "structure": {"cell": {"a": 4.099, "c": 9.774}, "sites": [["Y", "2g", 0, 0.5, 0.2553], ["Rh", "1a", 0, 0, 0], ["Rh", "2g", 0, 0.5, 0.6273], ["Ir", "1b", 0.5, 0.5, 0], ["Si", "1c", 0.5, 0.5, 0.5], ["Si", "1d", 0, 0, 0.5], ["Si", "2g", 0, 0.5, 0.8697]], "relaxed_in": "r²SCAN", "starting_structure": "a calculated one from the Alexandria database"}, "ground_state": {"method": "r²SCAN", "program": "dft", "energy_above_hull_meV_per_atom": 64, "magnetic_order": "none"}, "notes_on_the_results": {"notes": ["In 10²¹ V/m², Vzz comes out as +0.5 (asymmetry 0.08) at Rh2. That isn't given as a value, since it changes much with the k-points.", "By Löwdin's projections in the DFT code, Ir's d orbitals hold 8.10 electrons, and dxy + dx²−y² − (dxz + dyz)/2 − dz² is −0.16, with z along the axis of Vzz. These counts move charge from anions to cations, so they compare only between sites with like neighbours, and to about 0.03 electron. A positive imbalance makes Vzz more positive, but uneven p orbitals, which aren't counted, often outweigh it.", "The gradient at Ir is less sure than the known error says.", "At Y, Rh1, Si1, Si2 and Si3, a coarser mesh of k-points may change the gradient by up to a quarter, or by 0.04 × 10²¹ V/m² where it is small.", "The remaining notes are on the crystal's structure and ground state.", "Another structure of this formula, one built by analogy with a form of La₂Rh₃IrGe₄, in space group P-4m2 too but with its atoms arranged differently, lies 64 meV per atom below the crystal."]}, "run_times": {"this_property": ["r²SCAN single point with electric field gradients (10 atoms, 2,352 k-points): 2.1 min on 4 vCPUs (Intel Xeon).", "r²SCAN single point with electric field gradients on a coarser k-mesh as a check (10 atoms, 1,152 k-points): 31 s on 4 vCPUs (Intel Xeon).", "r²SCAN single point (10 atoms, 576 k-points): 46 s on 4 vCPUs (Intel Xeon).", "Together these used 14 vCPU-minutes."]}}